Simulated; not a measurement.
{"formula": "KNaMoBr6", "space_group": "P-31c", "property": "magnetocrystalline anisotropy and orbital moments", "method": {"name": "r²SCAN with spin–orbit coupling, in the projected form, by second variation, and then self-consistently", "program": "dft", "known_error": "Our tests hardly cover such a crystal, and so don't give its error. r²SCAN has no unique form for spins that can tilt. On 60 random magnets with small cells, in the DFT code but with older PAW data and coarser k-meshes, the spin–orbit part in its multicollinear form, which we trust less, differed from the projected form's by a median of 21%, and had the other sign for 6."}, "notes": ["With 4d and 5d ions we have set three insulators against measurements, whose sizes are uncertain by a factor of two or three. For SrRu₂O₆ and NaOsO₃ r²SCAN gave the measured easy axis, but a smaller size, by up to about five times, or fifteen with canting left out. For (NH₄)₂ReF₆, with rubidium standing in for its ammonium, it gave about twice the size that a powder's susceptibility suggests, and the other sign.", "The anisotropy is for 0 K, and includes the dipolar energy. We haven't tested the orbital moments against measurements.", "The remaining notes are on the crystal's structure and ground state.", "r²SCAN+U+rVV10 can choose the wrong magnetic order, or give one to a crystal that really has none."], "caution": "Some of these results are doubtful; see the notes after them.", "values": {"anisotropy_constant_MJ_per_m3": -2.86, "anisotropy_energy_meV_per_magnetic_atom": -5.3, "easy_plane_at_right_angles_to": "c", "direction_is_clear_of_the_known_error": null, "spin_magnetisation_T": 0.08, "orbital_moments_μB": {"spins along c": {"Mo": -0.004}, "spins along [1 −1 0]": {"Mo": -0.14}}}, "structure": {"cell": {"a": 7.225, "c": 13.032}, "sites": [["K", "2b", 0, 0, 0], ["Na", "2c", "1/3", "2/3", 0.25], ["Mo", "2d", "2/3", "1/3", 0.25], ["Br", "12i", 0.0378, 0.3855, 0.6359]], "relaxed_in": "r²SCAN+U+rVV10 (U = 2.7 eV on Mo)", "starting_structure": "a calculated one from the Alexandria database"}, "ground_state": {"method": "r²SCAN+U+rVV10", "program": "dft", "energy_above_hull_meV_per_atom": 76, "magnetic_order": "ferromagnetic"}, "notes_on_the_results": {"notes": ["These values may be far off, even in sign, since it is an insulator whose Mo has 2 of one spin's d orbitals, and none of the other's, over 80% full.", "Spin–orbit coupling is added to the collinear state by second variation, and then self-consistently. In r²SCAN the spin moments within atomic spheres are Mo 1.53 μB. This calculation leaves out the U, so its moments and gap differ from the ground state's.", "The spins come out lying in the plane at right angles to c. Along c they cost 5.26 meV per magnetic atom more, so K = −2.86 MJ/m³, to within about 0.10 from the k-points and their smearing.", "In meV per magnetic atom, the energy along [1 −1 0] less that along c is made of −5.25 from spin–orbit coupling in second variation, −0.01 from making it self-consistent and +0.00 from the dipolar fields between the atoms (without a sample's shape). Half the change in each element's spin–orbit energy is K +0.00, Na +0.00, Mo −3.31, Br −1.40. That splits what two elements cause together equally between them, and would add up to the first part if second order were exact.", "Orbital moments are means over a site's atoms, projected on orthogonalised (Löwdin) atomic orbitals, in second variation, and positive where parallel to the atom's spin.", "The anisotropy field 2|K|/M would be 90.8 T, but no field, magnetic hardness or energy product is given as a value where μ₀M is under 0.2 T.", "The dipolar part is summed over the spin density of the run without spin–orbit coupling. It leaves out each atom's field on itself, taking an atom to be all the points that lie nearest to it.", "In its projected form, r²SCAN sees the spin density only along the direction that is being tested, so a tilt of the spins away from that direction has no exchange field.", "The finest k-mesh has 600 points, with a smearing of 0.1 eV. The directions are compared by their free energies at that smearing. The PAW data and the cutoff, of 495 eV, are the defaults of the DFT code.", "The remaining notes are on the crystal's structure and ground state.", "The gap in r²SCAN+U+rVV10 may be too narrow, but a U on Mo or W can also open a gap in a crystal that is really a metal."]}, "run_times": {"this_property": ["r²SCAN single point, 2 runs (18 atoms, spin-polarised): 9 s (75 k-points) and 14 s (32 k-points) on 16 vCPUs (Intel Xeon).", "NumPy and SciPy, dipolar sum over the spin density: 10 s on 16 vCPUs (Intel Xeon).", "r²SCAN single point with force-theorem magnetic anisotropy, continued from the converged state (18 atoms, 75 k-points, 600-point k-mesh for the non-self-consistent bands, spin-polarised): 64 s on 16 vCPUs (Intel Xeon).", "r²SCAN+SOC single point, 2 runs (18 atoms, 600 k-points, non-collinear): 2.5 to 7.1 min each on 16 vCPUs (Intel Xeon).", "Together these used 3.0 vCPU-hours."]}}